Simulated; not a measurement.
{"formula": "Y2In3Sn3", "space_group": "Pmmm", "property": "Bader charges", "method": {"name": "r²SCAN, with Bader's analysis of the density", "program": "our DFT code", "known_error": "In our tests on over 100 crystals, our DFT code's and VASP's mean charges of an element differed by 0.01 e in the median, and by about 0.3 e at most, in perchlorates, where our DFT code's match a calculation with all the electrons."}, "notes": ["Sites are numbered by element in the order of the structure's list, and are given only where an element's atoms differ by 0.05 e or more.", "A Bader charge is not an oxidation state: in a salt it's usually smaller, and in an alloy it also counts how the atoms share the space.", "Our own script averages the atoms' charges, and gives any maximum of the density on a bond between two like atoms of a non-metal or metalloid to those atoms.", "Electrons between the atoms, as in an electride, count as an atom's unless the density has a maximum there.", "The values leave out spin–orbit coupling.", "The remaining notes are on the crystal's structure and ground state.", "r²SCAN puts grey tin, the reference for Sn, about 0.1 eV per atom too far below white tin, the metal (against the real difference in Mehl et al., arXiv:2010.07168). So a metal's formation energy can be about 0.1 eV too high for each Sn atom, as our fit to measured intermetallics also finds, with a wide scatter. That changes its energy above the hull only where elemental Sn is a competing phase."], "structure": {"cell": {"a": 4.697, "b": 4.743, "c": 9.08}, "sites": [["Y", "2q", 0, 0, 0.2531], ["In", "1e", 0, 0.5, 0], ["In", "2t", 0.5, 0.5, 0.247], ["Sn", "1b", 0.5, 0, 0], ["Sn", "1d", 0.5, 0, 0.5], ["Sn", "1g", 0, 0.5, 0.5]], "relaxed_in": "r²SCAN", "starting_structure": "a calculated one from the Materials Project"}, "values": {"mean_charges_e": {"Y": 1.52, "In": -0.35, "Sn": -0.66}, "charges_of_unlike_sites_e": {"In1": -0.41, "In2": -0.32, "Sn1": -0.71, "Sn2": -0.65, "Sn3": -0.63}, "mean_basin_volumes_Å3": {"Y": 17.2, "In": 26.4, "Sn": 29.5}}, "ground_state": {"method": "r²SCAN", "program": "our DFT code", "energy_above_hull_meV_per_atom": 27, "magnetic_order": "none"}, "run_times": {"this_property": ["Our DFT code, r²SCAN single point with Bader charges (8 atoms, 448 k-points): 23 s on 4 vCPUs (AMD EPYC)."]}}